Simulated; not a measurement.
{"material": "amorphous Sc₀.₅Ti₀.₅O₁.₀₇N₀.₄₆ on In₂AsP", "family": "amorphous insulators on silicon, germanium and other cubic channels", "design": {"channel": "In2AsP", "host": "Ti", "guest": "Sc", "share": 0.5, "nitrogen": 0.3}, "what": "one cell of amorphous Sc₀.₅Ti₀.₅O₁.₀₇N₀.₄₆", "formula": "Sc21Ti21N19O45", "method": "Quenched from the melt with the learned potential PET-MAD, which also gave the vibrations, and relaxed with its cell in r²SCAN (our DFT code). The gap with vibrations is from one snapshot, so its difference from the gap at rest is noisy. A gap is at Γ. It passes over one filled level for every 20 anions, and up to as many empty ones that are spread over fewer than ten atoms. The optical permittivity is from r²SCAN in VASP.", "check_against_measurements": {"summary": "This method failed its check, against internal photoemission from one group on 12 channels and photoemission from seven groups on silicon. Between channels, a change in the insulator's conduction edge over the channel's valence edge was 0.68 eV off (root mean square), where 0.5 was allowed and predicting no change gives 0.70. A change of insulator was 0.69 eV off for electrons, against 0.64, and 0.87 for holes, against 0.92. Without silica, both were about twice as far off as predicting no change. Against internal photoemission, the conduction edges of insulators other than silica lay 0.5 eV too low on silicon, on average, and 0.5 eV too high on germanium. Barriers for holes were 0.7 eV too high on average, and Al₂O₃'s and HfO₂'s on silicon 0.9 to 2.3 eV too high. Nine of the alloy channels weren't compared, SiGe among them. The channel's gap, which the barrier for electrons subtracts, is unchecked, as are the density, the permittivity and the bonds.", "properties": {}}, "caveats": ["By our own rule, a cell is partly crystallised if its cations' strongest Bragg peak is over half a perfect crystal's. Glassy ones have 0.15 to 0.4 of it, and some lie between.", "The hybrid's gaps of these glasses can miss those of real films by about 2 eV either way. Silica's is 9.9 eV against a measured 8.9 (Afanas'ev and Stesmans, 2000)."], "quench_ps": 14.1, "partly_crystallised": false, "density_g_cm3": 3.644, "optical_permittivity_zz": 5.255, "gap_ev": {"r2scan": 2.703, "hse06": 3.706, "dielectric_dependent_pbe0": 3.958, "dielectric_dependent_pbe0_with_vibrations": 3.627}, "cations": {"Sc": {"anions_around": 5.905, "median_bond_angstrom": 2.146}, "Ti": {"anions_around": 5.238, "median_bond_angstrom": 1.967}}, "largest_force_left_ev_angstrom": 0.04, "structure_from_learned_potential": {"lattice_angstrom": [[11.015, 0.0, 0.0], [0.0, 11.015, 0.0], [0.0, 0.0, 11.015]], "sites_fractional": [["Ti", 0.456, 0.6805, 0.9632], ["Ti", 0.4909, 0.785, 0.4964], ["Sc", 0.0579, 0.0479, 0.7949], ["Ti", 0.1208, 0.3467, 0.4045], ["N", 0.2244, 0.5483, 0.1376], ["Ti", 0.2124, 0.7317, 0.1145], ["Ti", 0.828, 0.138, 0.1557], ["Sc", 0.8607, 0.4648, 0.1775], ["N", 0.0815, 0.8277, 0.1383], ["O", 0.4207, 0.7647, 0.8124], ["O", 0.646, 0.773, 0.5868], ["Ti", 0.5265, 0.1329, 0.0494], ["N", 0.4696, 0.5131, 0.1794], ["Ti", 0.2981, 0.1848, 0.2146], ["N", 0.421, 0.2637, 0.1081], ["O", 0.9524, 0.4184, 0.3325], ["O", 0.5981, 0.6071, 0.9105], ["O", 0.0142, 0.0424, 0.595], ["O", 0.8992, 0.6564, 0.3252], ["Sc", 0.6046, 0.6562, 0.7358], ["O", 0.8441, 0.903, 0.539], ["Sc", 0.7972, 0.3119, 0.4091], ["N", 0.5678, 0.7452, 0.1018], ["N", 0.8253, 0.2424, 0.5959], ["O", 0.2345, 0.292, 0.5135], ["Ti", 0.2551, 0.1454, 0.6295], ["Sc", 0.9191, 0.0354, 0.4004], ["Ti", 0.0103, 0.8595, 0.5953], ["O", 0.3615, 0.6723, 0.4882], ["Sc", 0.6274, 0.1945, 0.617], ["Sc", 0.5225, 0.3363, 0.2887], ["N", 0.2603, 0.0108, 0.2223], ["N", 0.4355, 0.8999, 0.6184], ["N", 0.9552, 0.032, 0.201], ["N", 0.117, 0.2184, 0.7191], ["O", 0.5454, 0.0196, 0.1662], ["Sc", 0.6414, 0.0021, 0.3296], ["O", 0.4712, 0.0538, 0.923], ["O", 0.9332, 0.1597, 0.893], ["Ti", 0.1323, 0.5293, 0.9946], ["Sc", 0.3127, 0.573, 0.3212], ["O", 0.7727, 0.8808, 0.3252], ["N", 0.669, 0.8204, 0.8424], ["O", 0.287, 0.4864, 0.6508], ["Sc", 0.0318, 0.2828, 0.9944], ["Sc", 0.4034, 0.3717, 0.5657], ["O", 0.7925, 0.4893, 0.5019], ["Sc", 0.7796, 0.7478, 0.4567], ["O", 0.0329, 0.8882, 0.3942], ["N", 0.9313, 0.4348, 0.776], ["Sc", 0.2127, 0.8965, 0.3831], ["O", 0.2393, 0.0036, 0.7454], ["O", 0.224, 0.33, 0.2741], ["O", 0.6812, 0.0558, 0.7518], ["O", 0.2514, 0.0428, 0.493], ["Ti", 0.6123, 0.6121, 0.2023], ["Ti", 0.2117, 0.619, 0.5744], ["O", 0.6179, 0.6541, 0.3737], ["O", 0.4354, 0.4542, 0.4016], ["O", 0.9353, 0.6843, 0.5626], ["N", 0.9608, 0.8701, 0.7582], ["Ti", 0.3614, 0.4411, 0.08], ["Ti", 0.7225, 0.7327, 0.9839], ["Ti", 0.2983, 0.8549, 0.7009], ["O", 0.8825, 0.6695, 0.9018], ["Ti", 0.797, 0.4067, 0.6823], ["Sc", 0.9959, 0.8133, 0.9528], ["N", 0.1815, 0.7996, 0.5883], ["O", 0.6813, 0.3191, 0.7708], ["O", 0.6933, 0.1576, 0.0272], ["O", 0.1703, 0.3888, 0.9135], ["O", 0.5414, 0.5256, 0.6144], ["Sc", 0.4271, 0.8775, 0.1869], ["O", 0.3434, 0.8012, 0.0382], ["Sc", 0.7608, 0.1829, 0.8597], ["Sc", 0.7745, 0.9005, 0.7077], ["O", 0.6934, 0.4256, 0.275], ["Sc", 0.9204, 0.8293, 0.2247], ["N", 0.4783, 0.8938, 0.3719], ["Sc", 0.1278, 0.4099, 0.7273], ["O", 0.8362, 0.8357, 0.0583], ["N", 0.609, 0.3268, 0.4797], ["O", 0.0245, 0.3943, 0.5569], ["Ti", 0.6178, 0.4951, 0.4732], ["O", 0.091, 0.9758, 0.9566], ["O", 0.014, 0.2051, 0.417], ["Ti", 0.992, 0.2204, 0.5905], ["O", 0.15, 0.1831, 0.0925], ["O", 0.993, 0.4699, 0.0508], ["O", 0.1357, 0.6888, 0.9511], ["N", 0.4205, 0.1894, 0.6311], ["Ti", 0.9676, 0.5555, 0.4412], ["O", 0.2921, 0.7533, 0.2696], ["N", 0.7667, 0.1485, 0.3086], ["Sc", 0.5283, 0.9379, 0.8001], ["O", 0.7523, 0.5962, 0.1099], ["O", 0.6182, 0.0606, 0.4986], ["Sc", 0.4359, 0.0544, 0.4799], ["O", 0.4234, 0.1824, 0.3365], ["O", 0.3707, 0.537, 0.9444], ["N", 0.1452, 0.5493, 0.4289], ["Ti", 0.9283, 0.6085, 0.7545], ["O", 0.7663, 0.5812, 0.7085], ["O", 0.8877, 0.286, 0.1193], ["Ti", 0.11, 0.0132, 0.1219], ["O", 0.0973, 0.5975, 0.7103]]}, "structure_after_r2scan": {"lattice_angstrom": [[11.01, 0.186, -0.285], [0.186, 10.901, 0.037], [-0.285, 0.037, 11.154]], "sites_fractional": [["Ti", 0.4509, 0.6762, 0.963], ["Ti", 0.499, 0.7697, 0.5033], ["Sc", 0.062, 0.0521, 0.8007], ["Ti", 0.103, 0.3409, 0.3987], ["N", 0.2157, 0.5539, 0.1222], ["Ti", 0.2186, 0.734, 0.1044], ["Ti", 0.8189, 0.1396, 0.1585], ["Sc", 0.8532, 0.4581, 0.1761], ["N", 0.0844, 0.8311, 0.1382], ["O", 0.4159, 0.7668, 0.8215], ["O", 0.6666, 0.7835, 0.5875], ["Ti", 0.5187, 0.1318, 0.0549], ["N", 0.4659, 0.5216, 0.1606], ["Ti", 0.2908, 0.1934, 0.217], ["N", 0.4126, 0.267, 0.1144], ["O", 0.9423, 0.4177, 0.3347], ["O", 0.6003, 0.6164, 0.9131], ["O", 0.0306, 0.0431, 0.5942], ["O", 0.893, 0.6595, 0.3279], ["Sc", 0.6162, 0.6707, 0.7408], ["O", 0.8516, 0.9126, 0.5364], ["Sc", 0.7942, 0.3118, 0.4154], ["N", 0.5739, 0.7545, 0.1046], ["N", 0.8296, 0.2436, 0.5975], ["O", 0.213, 0.2496, 0.5015], ["Ti", 0.2536, 0.1268, 0.6288], ["Sc", 0.9272, 0.029, 0.3992], ["Ti", 0.0113, 0.8635, 0.6045], ["O", 0.3437, 0.6841, 0.4797], ["Sc", 0.6237, 0.1986, 0.6195], ["Sc", 0.5219, 0.3411, 0.2794], ["N", 0.269, 0.021, 0.2212], ["N", 0.4477, 0.8818, 0.6246], ["N", 0.9514, 0.0313, 0.2021], ["N", 0.1269, 0.2146, 0.7223], ["O", 0.5376, 0.0245, 0.178], ["Sc", 0.6437, 0.0071, 0.3368], ["O", 0.4615, 0.0535, 0.9302], ["O", 0.9346, 0.1688, 0.8878], ["Ti", 0.1008, 0.5467, 0.9807], ["Sc", 0.2934, 0.5642, 0.3099], ["O", 0.7808, 0.8895, 0.3208], ["N", 0.6741, 0.828, 0.8411], ["O", 0.2946, 0.458, 0.621], ["Sc", 0.0257, 0.2903, 0.9992], ["Sc", 0.3835, 0.3303, 0.5102], ["O", 0.7886, 0.4875, 0.5079], ["Sc", 0.7819, 0.7571, 0.4529], ["O", 0.0393, 0.8785, 0.3963], ["N", 0.948, 0.4253, 0.7615], ["Sc", 0.2196, 0.8514, 0.414], ["O", 0.246, 0.9945, 0.7543], ["O", 0.2233, 0.3523, 0.291], ["O", 0.6769, 0.0633, 0.757], ["O", 0.2594, 0.0086, 0.5023], ["Ti", 0.6096, 0.61, 0.2039], ["Ti", 0.2187, 0.6051, 0.5699], ["O", 0.621, 0.6587, 0.3703], ["O", 0.4379, 0.4664, 0.387], ["O", 0.9339, 0.6829, 0.5667], ["N", 0.9595, 0.8799, 0.7609], ["Ti", 0.3503, 0.4479, 0.0635], ["Ti", 0.7029, 0.7384, 0.0002], ["Ti", 0.3044, 0.8483, 0.7016], ["O", 0.9503, 0.6408, 0.9004], ["Ti", 0.7995, 0.4055, 0.6829], ["Sc", 0.9989, 0.8191, 0.9496], ["N", 0.1787, 0.7887, 0.5993], ["O", 0.6869, 0.3234, 0.7716], ["O", 0.6848, 0.1498, 0.0286], ["O", 0.1643, 0.4023, 0.922], ["O", 0.5418, 0.5843, 0.5921], ["Sc", 0.4192, 0.8839, 0.1993], ["O", 0.3538, 0.8017, 0.0452], ["Sc", 0.7582, 0.1851, 0.8692], ["Sc", 0.7677, 0.9083, 0.6981], ["O", 0.6849, 0.432, 0.2775], ["Sc", 0.9256, 0.8252, 0.223], ["N", 0.4882, 0.885, 0.3796], ["Sc", 0.1494, 0.4015, 0.7302], ["O", 0.8452, 0.8172, 0.0535], ["N", 0.6004, 0.3333, 0.4871], ["O", 0.0364, 0.3934, 0.5501], ["Ti", 0.6091, 0.5038, 0.4713], ["O", 0.0932, 0.9876, 0.9654], ["O", 0.9913, 0.2055, 0.416], ["Ti", 0.9973, 0.2227, 0.5919], ["O", 0.1398, 0.197, 0.1128], ["O", 0.9887, 0.4682, 0.0633], ["O", 0.1547, 0.7085, 0.9451], ["N", 0.4171, 0.1747, 0.6262], ["Ti", 0.9642, 0.5582, 0.4449], ["O", 0.2951, 0.7489, 0.2655], ["N", 0.7552, 0.1577, 0.3044], ["Sc", 0.5291, 0.9489, 0.8036], ["O", 0.7456, 0.5933, 0.1081], ["O", 0.6199, 0.0622, 0.504], ["Sc", 0.4359, 0.0418, 0.4791], ["O", 0.4152, 0.2023, 0.356], ["O", 0.3744, 0.532, 0.9278], ["N", 0.1362, 0.5565, 0.4235], ["Ti", 0.9435, 0.5985, 0.7443], ["O", 0.7727, 0.5801, 0.7215], ["O", 0.8732, 0.2859, 0.1073], ["Ti", 0.1095, 0.012, 0.1305], ["O", 0.1141, 0.5859, 0.7062]]}, "run_times": ["r²SCAN and HSE06 on the channel's crystal in our DFT code (8 atoms): 118 s on 16 vCPUs (AMD EPYC).", "melt, quench and vibrations of the glass with PET-MAD, 6 runs (106 atoms): 1,530 to 4,937 s each on 4 vCPUs (AMD EPYC).", "r²SCAN relaxation of the glass in our DFT code, 6 runs (106 atoms): 172 to 680 s each on 16 vCPUs (AMD EPYC, Intel Xeon).", "levels of the glass in our DFT code, once with HSE06 and twice with dielectric-dependent PBE0, 6 runs (106 atoms): 257 to 718 s each on 16 vCPUs (AMD EPYC, Intel Xeon).", "melt and quench of the insulator on the channel with PET-MAD, 10 runs (255 atoms): 918 to 1,456 s each on 16 vCPUs (AMD EPYC).", "r²SCAN relaxation of the stack in our DFT code, 10 runs (255 atoms): 336 to 811 s each on 16 vCPUs (AMD EPYC, Intel Xeon)."]}